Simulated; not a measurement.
{"formula": "Zr2AlSi2", "space_group": "C2/c", "property": "electric field gradients and quadrupole couplings", "method": {"name": "r²SCAN", "program": "dft", "known_error": "In our tests on 74 crystals, 83 quadrupole couplings of various elements lay typically 10% from the measured ones, and within 25% four times in five, though small ones can be far off."}, "notes": ["The gradients are for atoms at rest. Vzz is the tensor's principal value of largest size. A coupling is the size of eQVzz/h, for the isotope's tabulated quadrupole moment Q (Stone, IAEA, INDC(NDS)-0833, 2021)."], "caution": "Some of these results are doubtful; see the notes after them.", "values": {"sites": {"Zr": {"Vzz_1e21_V_per_m2": 3.82, "asymmetry": 0.4, "isotope": "91Zr", "quadrupole_coupling_size_MHz": 16.3, "highest_NQR_line_MHz": 4.74}, "Al": {"Vzz_1e21_V_per_m2": -0.69, "asymmetry": 0.08, "Vzz_axis": "at 65° to its shortest bond (to Si)", "isotope": "27Al", "quadrupole_coupling_size_MHz": 2.45, "highest_NQR_line_MHz": 0.733}, "Si": {"Vzz_1e21_V_per_m2": 3.0, "asymmetry": 0.8}}}, "structure": {"cell": {"a": 9.279, "b": 5.232, "c": 7.253, "beta": 105.14}, "sites": [["Zr", "8f", 0.149, 0.136, 0.1467], ["Al", "4e", 0, 0.6853, 0.25], ["Si", "8f", 0.1379, 0.3653, 0.4979]], "relaxed_in": "r²SCAN", "starting_structure": "a calculated one from the Alexandria database"}, "ground_state": {"method": "r²SCAN", "program": "dft", "energy_above_hull_meV_per_atom": 22, "magnetic_order": "none"}, "notes_on_the_results": {"notes": ["By Löwdin's projections, Al's p orbital along the axis of Vzz holds 0.78 electrons, and the two across it 0.75 each on average. These counts move charge from anions to cations, so they compare only between sites with like neighbours, and to about 0.03 electron. In our tests an imbalance of under 0.2 electron followed the gradient poorly.", "At Zr and Si, a coarser mesh of k-points may change the gradient by up to a quarter, or by 0.04 × 10²¹ V/m² where it is small.", "Where the asymmetry is near 1, Vzz's sign and axis say little.", "The remaining notes are on the crystal's structure and ground state.", "Another structure of this formula, one from Alexandria in space group Immm, lies 18 meV per atom below the crystal."]}, "run_times": {"this_property": ["r²SCAN single point with electric field gradients, 2 runs (10 atoms): 14 s (1,152 k-points) and 19 s (2,400 k-points) on 16 vCPUs.", "r²SCAN single point (10 atoms, 576 k-points): 9 s on 16 vCPUs (AMD EPYC).", "Together these used 11 vCPU-minutes."]}}